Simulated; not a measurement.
{"property": "capture of carriers at a defect's level", "host": "β-Si₃N₄", "formula": "Si3N4", "space_group": "P6_3/m", "defect": "Ti on a site of Si next to an interstitial H", "symbol": "Ti_Si–H_i", "level": "(0/-1)", "method": "Every value is calculated by DFT, and not measured, in our plane-wave PAW DFT code. Each is under its method's name: the screened hybrid HSE06; DD-r²SCAN, which is r²SCAN with a share of 1/ε∞ = 0.248 of unscreened exact exchange; the middle-range hybrid HISS; or plain r²SCAN, whose gap is too narrow. The cell has 168 sites, on r²SCAN's lattice, with one mean-value k-point and smooth cutoffs centred on 480 eV (HSE06 and HISS) and 510 eV (DD-r²SCAN and r²SCAN). Each charge's start came from a search of many sites, shapes and spins in r²SCAN and HSE06, on an earlier build. HSE06 relaxed those starts. To find two states that a downhill path joins, one charge's structure is then given the other charge and relaxed. Each method relaxed both states at those spins, and followed each along the line through the minima, with closed shells kept unpolarised. Lower electronic states were searched for at both minima's structures, and not at the other points. The points take a looser SCF tolerance than the default, which moved a test's energy by under 0.2 meV. Where the carrier leaves its orbital on the defect, the difference of the two curves is extended as a straight line. Levels have Kumagai and Oba's correction (Phys. Rev. B 89, 195205), and count from that method's own band edges. The ions beyond the cell are added, as a second vibration that a point charge displaces, to the relaxation energies, Huang–Rhys factors, light, barriers and cross-sections. Cross-sections follow Alkauskas, Yan and Van de Walle (Phys. Rev. B 90, 075202), on each method's anharmonic curves. All take HSE06's electron–phonon coupling with the bands within 26 meV of the edge, uncorrected for the cell's charge, and a point charge's Sommerfeld factor at HSE06's harmonic mean mass. That analysis is by our own code. There is no spin–orbit coupling, dispersion term, vibrational entropy or narrowing of the gap by vibrations.", "lab_check": {"result": "This kind missed most of the marks that were set before it was compared with measurements. Only its levels passed. The figures are HSE06's, mostly for Si, Ge and GaN, and no gate oxide or silicon nitride was checked.", "levels": "Passed in HSE06 and DD-r²SCAN, and missed in the other two. 55 of 57 were found, and missed by 0.13 eV on average (10% of the gap), and by up to 0.67. DD-r²SCAN's missed by 0.13, HISS's by 0.18 and r²SCAN's by 0.28. Differences within a host missed by 0.14 eV, which is 90% of their mean size, though those over 0.2 eV had the right sign in 93% of pairs. The only three in oxides (Ga₂O₃ and ZnO) were all about 0.4 eV too shallow (34 to 71% of their depth). HSE06's gaps of GaN and AlN are 8% too narrow, and the other hybrids' 5 to 16% too wide. Oxides' gaps may be further off.", "relaxation_energies": "Missed. 20 were too large by 0.17 eV on average (53% of the measured mean), as an offset and not a factor, and the other hybrids' were larger still. In GaN about 0.07 eV of that comes from how the measured ones are defined. Changes within a host were good to 28%, and those over 0.1 eV had the right sign in 96% of pairs. Ten phonon energies were 37% too low, largely as they leave out the ions beyond the cell.", "light": "Missed. All 16 energies were too low, by 0.45 eV on average (17%; DD-r²SCAN's missed by 12% and HISS's by 11%) and by up to 1.3 in ZnO, though changes over 0.2 eV within a host all had the right sign. Ten widths in GaN were within 11% on average, but their order was unreliable.", "cross_sections": "Missed badly. 30 of 44 got a value. The 16 that release under three times their relaxation energy were off by a median factor of 10, and by up to 10⁵. The other 14 were off by a median factor of about 6,000, and by up to 10¹⁰ or more, nearly all too low, as were all 7 at attractive centres.", "barriers": "Missed. The cross-sections' own had a value for only 11, which missed by 0.02 eV on average, or as much as their size. Of the 16 classical barriers on the curves, 8 were under 0.1 eV, and the rest were 0.12 to 2.3 eV. So a high barrier or a small cross-section here doesn't show that the real capture is slow."}, "known_error": "A random sample, of 69 levels of 25 defects, was repeated in HSE06 in a cell about twice as large, at one k-point. In gaps over 2 eV the levels moved by 0.3% of the gap on average, the relaxation energies by 1.5% of their mean and the barriers by 5% of theirs. In narrower gaps those were 1.3%, 7% and 27%, the last mostly in a few cases. Cross-sections typically moved under twofold, but at worst by over 10⁵ (in Ge). By the later, fuller set of those repeats, about one in nine distances between the minima, and one in seven Huang–Rhys factors, moved by 10% or more. Searching 26 crossings in all coordinates changed their barriers by about 20% of their mean, and lowered 5 by over 0.1 eV. In a small cell, VASP's HSE06 repeated 172 sums of the two relaxation energies to 0.3% of their mean in the wider gaps, and to 0.5% in the narrower. In one more it ended in another electronic state, and was 55% higher. A barrier that rests on an extended curve is rough. Searching 61 defects again, with three times the random moves, found a lower state at 7 of their 183 stable charges (4%).", "definitions": "Q is the mass-weighted distance along the straight line from the higher charge's minimum (x = 0) to the lower's (x = 1). A charge's relaxation energy is its energy at the other's structure above its own minimum. Its phonon energy is from the cell's curvature along Q about that minimum, and its Huang–Rhys factor counts the phonons in its relaxation. A barrier on the curves is the least classical energy at which the two states meet, with the carrier at its band's edge. Tunnelling or a crossing off the line can make a real activation energy far lower, and a repulsive centre's field adds to it. Marcus's is (released − λ)²/4λ, for the mean relaxation energy λ, where the two are within twofold. A capture is inverted if it releases more than the final charge's relaxation energy. Light's energies are vertical ones, between the level and that band's edge. They're given where they lie in the gap and both charges keep the carrier on the defect, and don't show that it glows. A width is at half height, for a Gaussian. It takes one vibration along the line for all those in the cell, and so is narrower than they would give wherever soft and stiff ones both take part. A cross-section is for direct capture by many phonons alone, into one final structure, and is the coefficient over √(3kT/m), with the density-of-states mass. It leaves out capture through excited or hydrogen-like states, other vibrations, Auger capture and light, so a real one can be far larger. The carrier is taken to be in its band, though many oxides trap holes by themselves. A host's atom between the sites, with an empty site beside it, has sometimes just swung aside by about 1 Å, with its bonds whole. A small v is a vacancy.", "notes_with_values_in_HSE06_unless_they_name_another_method": ["Some of these results are doubtful; see the notes after them."], "band_gap_eV": {"HSE06": 5.77, "DD-r²SCAN": 6.95, "HISS": 6.62, "r²SCAN": 4.99}, "level_above_valence_band_eV": {"HSE06": 1.96, "DD-r²SCAN": 2.63, "HISS": 2.84, "r²SCAN": 1.06}, "distance_between_the_minima_u½Å": {"HSE06": 3.33, "DD-r²SCAN": 3.38, "HISS": 3.4, "r²SCAN": 2.94}, "longest_move_of_an_atom_Å": {"HSE06": 1.16, "DD-r²SCAN": 1.18, "HISS": 1.17, "r²SCAN": 1.14}, "part_of_each_relaxation_energy_from_ions_beyond_the_cell_eV": 0.21, "states": [{"charge": 0, "net_spin_μB": 1, "structure_in_HSE06": "One H lies between the sites, with 1 N at 1.03 Å. One Ti lies on a 4-fold site of Si, with 4 N at 1.89 to 1.96 Å and 1 H at 2.16 Å. Those two atoms are 2.16 Å apart.", "relaxation_is_a_rough_one_from_an_extended_curve_in": "r²SCAN", "relaxation_energy_eV": {"HSE06": 1.75, "DD-r²SCAN": 2.04, "HISS": 2.45, "r²SCAN": 1.43}, "phonon_energy_meV": {"HSE06": 148, "DD-r²SCAN": 154, "HISS": 159, "r²SCAN": 153}, "Huang_Rhys_factor": {"HSE06": 12.0, "DD-r²SCAN": 13.0, "HISS": 16.0, "r²SCAN": 9.6}}, {"charge": -1, "net_spin_μB": 0, "structure_in_HSE06": "One H lies between the sites, with 1 Ti at 1.72 Å, 2 Si at 1.80 Å and 3 N at 2.06 to 2.13 Å. One Ti lies on a 4-fold site of Si, with 1 H at 1.72 Å and 4 N at 1.90 to 1.98 Å. Those two atoms are 1.72 Å apart.", "relaxation_energy_eV": {"HSE06": 4.0, "DD-r²SCAN": 4.14, "HISS": 3.91, "r²SCAN": 4.01}, "phonon_energy_meV": {"HSE06": 76, "DD-r²SCAN": 77, "HISS": 76, "r²SCAN": 83}, "Huang_Rhys_factor": {"HSE06": 51.0, "DD-r²SCAN": 53.0, "HISS": 50.0, "r²SCAN": 48.0}}], "electron_capture": {"reaction": "Ti_Si–H_i(0) + e⁻ → Ti_Si–H_i(-1)", "centre": "neutral", "energy_released_eV": {"HSE06": 3.81, "DD-r²SCAN": 4.32, "HISS": 3.78, "r²SCAN": 3.93}, "barrier_on_the_curves_eV": {"HSE06": 0.03, "DD-r²SCAN": 0.03, "HISS": 0.01, "r²SCAN": 0.0}, "Marcus's_barrier_eV": {"HISS": 0.03}, "emitted_light_eV": {"DD-r²SCAN": 0.17}, "absorbed_light_that_frees_the_carrier_eV": {"HSE06": 5.56, "DD-r²SCAN": 6.35, "HISS": 6.23}, "doubts_on_the_cross_section": "A value over 6.0e-14 cm² passes what s-wave scattering allows at 300 K, so it only shows that the capture is very fast.", "direct_multiphonon_cross_section_at_300_K_cm²": {"HSE06": 5.1e-14, "DD-r²SCAN": 4.6e-14, "HISS": 7.2e-14, "r²SCAN": 4.4e-14}, "its_range_among_the_hybrids_in_decades": 0.2, "in_HSE06": {"coupling_eV_per_u½Å": 0.053, "coupling_taken_at": "Ti_Si–H_i(-1)", "Sommerfeld_factor_at_300_K": 1.0, "coefficient_at_300_K_cm³_per_s": 7.1e-07, "cross_section_cm²": {"150 K": 7.3e-14, "450 K": 4.1e-14}, "its_activation_energy_near_300_K_eV": -0.01}}, "hole_capture": {"reaction": "Ti_Si–H_i(-1) + h⁺ → Ti_Si–H_i(0)", "centre": "attractive", "energy_released_eV": {"HSE06": 1.96, "DD-r²SCAN": 2.63, "HISS": 2.84, "r²SCAN": 1.06}, "barrier_rests_on_an_extended_curve_in": "HSE06, DD-r²SCAN and r²SCAN", "barrier_on_the_curves_eV": {"HSE06": 0.03, "DD-r²SCAN": "0.1 to 0.2, by where the extension begins", "r²SCAN": 0.05}, "Marcus's_barrier_eV": {"HISS": 0.01}, "emitted_light_eV": {"HSE06": 0.2, "DD-r²SCAN": 0.6, "HISS": 0.39}, "absorbed_light_that_frees_the_carrier_eV": {"DD-r²SCAN": 6.78}, "doubts_on_the_cross_section": "The coupling along the line is very weak, as it is where symmetry forbids it, so other vibrations, or a band just past the edge, may carry the capture. An attractive centre often captures much faster through its hydrogen-like states.", "direct_multiphonon_cross_section_at_300_K_cm²": {"HSE06": 2.1e-16, "HISS": 6.8e-17, "r²SCAN": 1.3e-16}, "its_range_among_the_hybrids_in_decades": 0.5, "in_HSE06": {"coupling_eV_per_u½Å": 0.0009, "coupling_taken_at": "Ti_Si–H_i(0)", "Sommerfeld_factor_at_300_K": 21.0, "coefficient_at_300_K_cm³_per_s": 2.4e-09, "cross_section_cm²": {"150 K": 4.1e-16, "450 K": 1.4e-16}, "its_activation_energy_near_300_K_eV": -0.02}}, "agreement_between_methods": {"the_level_lies": {"in the gap's lower half": "HSE06, DD-r²SCAN, HISS and r²SCAN"}, "the_lower_barrier_on_the_curves_is": {"neither, within 0.05 eV or both too high": "HSE06 and r²SCAN", "the electron's": "HISS"}, "the_electron's_capture_is": {"not inverted": "HSE06, HISS and r²SCAN", "inverted": "DD-r²SCAN"}, "the_hole's_capture_is": {"inverted": "HSE06, DD-r²SCAN and HISS", "not inverted": "r²SCAN"}, "range_of_λ_among_the_hybrids_as_percent_of_its_mean": 10}, "atoms_in_HSE06": {"orbital_that_takes_the_carrier": "By Löwdin's projections at x = 0.5 and one k-point, which can make like atoms differ, it has 27% on H1 (mostly s), 26% on Ti1 (mostly d) and 16% on N1 (mostly p), and 1% on the half of the atoms that is furthest from the defect.", "bonds_and_near_distances_that_change_most_Å_from_0_to_-1": ["N1–H1 1.030 → 2.263", "H1–Ti1 2.162 → 1.725", "N1–Ti1 3.028 → 2.882", "Si3–N1 1.878 → 1.746", "N2–Ti1 1.892 → 1.983", "N1–Si1 1.840 → 1.752"], "columns": "atom | place at x = 0, in Å from the defect's middle | move to x = 1, in Å | moments at x = 0 and 1, in μB | Bader charges likewise", "nearest_atoms": ["H1 | 0.83 0.69 0.00 | -1.04 0.53 0.00 | 0.01 0.00 | 0.38 -0.58", "Ti1 | -0.83 -0.69 0.00 | 0.16 0.26 0.00 | 0.79 0.00 | 1.86 2.11", "N1 | 1.86 0.70 0.00 | 0.13 -0.02 0.00 | 0.01 0.00 | -2.03 -2.37", "N2 | -2.40 -1.75 0.00 | 0.17 0.10 0.00 | 0.02 0.00 | -2.23 -2.20", "N3 | 0.74 -1.82 0.00 | -0.04 0.06 0.00 | 0.01 0.00 | -2.23 -2.17", "N4 | -0.77 0.39 1.63 | -0.12 -0.06 0.10 | 0.03 0.00 | -2.24 -2.17", "N5 | -0.77 0.39 -1.63 | -0.12 -0.06 -0.10 | 0.03 0.00 | -2.24 -2.17", "Si1 | 1.96 1.71 -1.53 | 0.00 -0.06 0.08 | 0.00 0.00 | 3.18 3.18", "Si2 | 1.96 1.71 1.53 | 0.00 -0.06 -0.07 | 0.00 0.00 | 3.18 3.18", "Si3 | 2.24 -1.13 0.00 | -0.01 0.09 0.00 | 0.01 0.00 | 3.18 3.19", "N6 | 0.59 2.73 -1.45 | 0.01 -0.02 -0.02 | 0.00 0.00 | -2.39 -2.38", "N7 | -1.83 2.47 0.00 | -0.07 0.05 0.00 | 0.01 0.00 | -2.39 -2.38"]}, "curves_in_HSE06": {"columns": "x | Q in u½Å | the cell's energy in eV above its own minimum, of Ti_Si–H_i(0) | of Ti_Si–H_i(-1). Brackets mark a point that the curve leaves out, as one charge's electrons are changing their state there or before it, and a dash one that wasn't obtained.", "points": ["-0.24 | -0.79 | 2.650 | 6.768", "-0.19 | -0.62 | 1.438 | 5.545", "-0.13 | -0.44 | 0.623 | 4.693", "-0.09 | -0.32 | 0.293 | 4.319", "0.00 | 0.00 | 0.000 | 3.797", "0.10 | 0.33 | 0.187 | 3.512", "0.20 | 0.67 | 0.507 | 3.183", "0.30 | 1.00 | 0.700 | 2.721", "0.40 | 1.33 | 0.764 | 2.169", "0.50 | 1.66 | 0.802 | 1.598", "0.60 | 2.00 | 0.873 | 1.070", "0.70 | 2.33 | 0.991 | 0.625", "0.80 | 2.66 | 1.153 | 0.288", "0.90 | 2.99 | 1.345 | 0.074", "1.00 | 3.33 | 1.546 | 0.000", "1.14 | 3.79 | (1.849) | 0.154", "1.27 | 4.23 | (2.340) | 0.614", "1.40 | 4.67 | – | 1.407", "1.54 | 5.13 | – | 2.592"]}, "host_crystal": {"primitive_cell_Å": ["0.0000 0.0000 -2.9061", "3.8027 -6.5865 0.0000", "-7.6055 0.0000 0.0000"], "supercell_matrix": [[0, 2, 1], [0, 1, -1], [-4, -1, 0]], "nearest_image_Å": 13.2, "means_over_directions_in_r²SCAN": {"optical_permittivity": 4.02, "static_permittivity": 7.75, "mean_longitudinal_optical_phonon_meV": 130}, "masses_of_one_band_and_valley_in_HSE06": {"electron": {"density_of_states": 0.71, "harmonic_mean": 0.47}, "hole": {"density_of_states": 1.0, "harmonic_mean": 0.96}}}, "notes_on_the_results": {"notes_with_values_in_HSE06_unless_they_name_another_method": ["This Ti_Si–H_i(0) lies 1.04 eV above the lowest that was found at that charge, and so is metastable. The level between the two charges' lowest states is at 3.00 eV from the valence band's edge.", "At the other charge's structure Ti_Si–H_i(-1) has a lower electronic state than the one whose values are given: by 0.38 eV in HSE06 (net spin 2 μB), 0.63 eV in DD-r²SCAN (net spin 2 μB), 0.61 eV in HISS (net spin 2 μB) and 0.22 eV in r²SCAN (net spin 2 μB).", "In HSE06, DD-r²SCAN, HISS and r²SCAN an atom moves by over 0.6 Å, so one straight vibration describes the change only roughly."]}, "run_times": ["HSE06 relaxation and search for lower electronic states in our DFT code, 4 runs (169 atoms): 18 to 176 s each on one H100.", "HSE06 in our DFT code: both charges' relaxations, the points of both curves, and the searches for lower electronic states (169 atoms): 206 s on one H100.", "HSE06 relaxation of the perfect supercell, and band edges in the primitive cell, in our DFT code (168 atoms): 27 s on one H200.", "HSE06 electron–phonon couplings with the band edges in our DFT code (169 atoms): 116 s on one H100.", "DD-r²SCAN in our DFT code: both charges' relaxations, the points of both curves, and the searches for lower electronic states (169 atoms): 233 s on one H100.", "DD-r²SCAN relaxation of the perfect supercell, and band edges in the primitive cell, in our DFT code (168 atoms): 17 s on one H200.", "HISS in our DFT code: both charges' relaxations, the points of both curves, and the searches for lower electronic states (169 atoms): 273 s on one H100.", "HISS relaxation of the perfect supercell, and band edges in the primitive cell, in our DFT code (168 atoms): 37 s on one H200.", "r²SCAN in our DFT code: both charges' relaxations, the points of both curves, and the searches for lower electronic states (169 atoms): 956 s on 32 vCPUs (AMD EPYC 9755).", "r²SCAN relaxation of the perfect supercell, and band edges in the primitive cell, in our DFT code (168 atoms): 12 s on 32 vCPUs (AMD EPYC)."]}